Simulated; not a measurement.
{"formula": "Sc6RuIn2", "space_group": "P-62m", "property": "plasma frequency and Fermi velocity", "method": {"name": "r²SCAN", "program": "The DFT code and BoltzTraP2 26.3.1", "known_error": "In our tests on 28 metals, its plasma frequencies missed the measured ones by 13% in the median and were mostly too high, most of all in the magnets Fe and FeSn, at 1.7 and 2.6 times the measured."}, "notes": ["BoltzTraP2 interpolated the bands from 266 irreducible k-points. The sums over the Fermi surface are at 300 K, without spin–orbit coupling. The plasma frequency is Drude's, unscreened. All electrons are taken to have one mean free path λ, which isn't calculated. Correlations that make electrons heavier are left out.", "These are the figures of the magnetic order that is given, and can change much with that order."], "caution": "The crystal's structure or ground state is in some doubt; see the notes after the results.", "structure": {"cell": {"a": 8.111, "c": 3.57}, "sites": [["Sc", "3f", 0.3879, 0, 0], ["Sc", "3g", 0.7584, 0, 0.5], ["Ru", "1a", 0, 0, 0], ["In", "2d", "1/3", "2/3", 0.5]], "relaxed_in": "r²SCAN", "starting_structure": "a calculated one from the Alexandria database"}, "values": {"plasma_frequency_eV": 2.43, "rms_fermi_velocity_1e5_m_per_s": 2.22, "resistivity_times_mean_free_path_1e-16_ohm_m2": 23.5, "lowest_plasma_frequency_eV": 1.51, "highest_plasma_frequency_eV": 3.63, "resistivity_times_mean_free_path_along_best_axis_1e-16_ohm_m2": 12.6, "resistivity_times_mean_free_path_along_worst_axis_1e-16_ohm_m2": 41.2, "spin_polarisation_of_current_percent": 1}, "ground_state": {"method": "r²SCAN", "program": "dft", "energy_above_hull_meV_per_atom": 41, "magnetic_order": "ferromagnetic"}, "notes_on_the_results": {"notes": ["The plasma frequency is 1.51 eV in the ab plane and 3.63 along c, with a root mean square of 2.43.", "The resistivity times λ is 41.2 × 10⁻¹⁶ Ω m² in the ab plane and 12.6 along c, with a harmonic mean of 23.5.", "The mean plasma frequency is 1.73 eV for the majority spin and 1.71 eV for the minority spin, which add in squares. In these sums the two spins have 0.72 and 0.31 states per eV and atom, with root-mean-square velocities of 1.89 and 2.85 × 10⁵ m/s. With one relaxation time, the current's spin polarisation is 1%, in favour of the majority spin.", "The remaining notes are on the crystal's structure and ground state.", "DFT often gives a metal weak moments that the real one lacks, so this one's may not be real."]}, "run_times": {"this_property": ["r²SCAN single point with band energies, 5 runs (9 atoms, 504 k-points, spin-polarised): from 39 s (bands at 49 k-points) to 76 s (bands at 320 k-points) on 16 vCPUs (AMD EPYC), summing to 4.4 min.", "BoltzTraP2, band interpolation and Boltzmann transport, 3 runs (9 atoms, 16 bands): from 4 s (100 irreducible k-points) to 5 s (266 irreducible k-points) on 4 vCPUs (AMD EPYC), summing to 14 s.", "Together these used 71 vCPU-minutes."]}}